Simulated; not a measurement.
{"material": "amorphous In₆₄Sn₁₈Zn₁₃Si₅ oxide", "nominal_atomic_percent": {"In": 25.1, "O": 60.78, "Si": 1.96, "Sn": 7.06, "Zn": 5.1}, "how_its_cells_were_made": "The learned potential PET-MAD-S 1.6 cooled 6 melts of about 100 atoms (starting temperature 2900 to 3600 K) at 63 to 240 K/ps, with its pressure corrected to DFT's, to 45% of their starting temperature, and then to 300 K in a few ps. VASP, in r²SCAN+rVV10 without spin, then relaxed each glass's atoms and volume at 0 K. Springs kept the hot anions from pairing. So fast a quench leaves more disorder than a real glass has, and the composition may really crystallise or unmix.", "cells": 6, "density": {"method": "The volume that VASP's r²SCAN+rVV10 gave after the learned potential's quench.", "known_error": "It was 4% from the measured density (root mean square) in 45 oxide glasses and dense films.", "g_per_cm3": 6.52}, "thermal_conductivity": {"method": "Calculated by the harmonic theory of Allen and Feldman, in r²SCAN+rVV10 without spin, by our plane-wave PAW DFT code. That relaxed each cell's atoms again at its volume, to 0.003 eV/Å, and found its force constants by perturbation theory, at 500 eV and Γ. They were interpolated to 4×4×4 wavevectors, with the long-ranged forces of the Born charges. A mode's diffusivity sums its couplings to the others by the heat flux, and we gave that sum's delta function a Gaussian's standard deviation of 1 to 1.1 meV, which is four spacings of the lower half of the modes. The modes have Bose–Einstein statistics, and the structure is frozen at every temperature. Anharmonicity, the long free paths of sound waves, any electrons' heat and a film's interfaces are left out.", "known_error": "It usually reads low, and it failed its check on films. For about 55 bulk oxide glasses at room temperature, it gave a median 0.8 of the measured value, and 0.65 to 1.1 for eight in ten. About a quarter of those were measured as diffusivities, which we multiplied by our own heat capacities. For 19 oxide and nitride films the median was 0.8 too, but that range was 0.5 to 1.6, and it predicted the changes between one laboratory's films no better than assuming none. In–Zn and In–Ga–Zn oxides read 0.45 to 0.75, and no oxide of Hf or Zr could be checked. Other temperatures are nearly unchecked, and the cold values can be much lower still, as Si₃N₄'s was at 100 K.", "numerical_tests": "In tests on three to fourteen oxide cells each, other k-points, a higher cutoff or HSE06 moved the value at 300 K by under 2%. Twice the atoms moved Al₂O₃'s by 2%, and SiO₂'s by −1 ± 8%. VASP's force constants, with our own sum, agreed within 3% in two cells.", "at_300_k_w_per_m_k": 0.77, "its_standard_error_over_the_cells": 0.01, "by_cell_at_300_k_w_per_m_k": {"1": 0.758, "2": 0.738, "3": 0.741, "4": 0.79, "5": 0.76, "6": 0.834}, "thermal_diffusivity_at_300_k_mm2_per_s": 0.309, "by_temperature_w_per_m_k": {"100 K": 0.432, "150 K": 0.569, "200 K": 0.662, "250 K": 0.726, "300 K": 0.77, "400 K": 0.822, "500 K": 0.851, "600 K": 0.867}}, "minimum_thermal_conductivity": {"method": "Cahill and Pohl's formula, for comparison, with the speeds of sound from Voigt's averages of VASP's r²SCAN+rVV10 elastic constants. For those a learned potential proposed how the ions follow a strain.", "known_error": "For about 75 oxides and nitrides, the value at 300 K was a median 1.0 times the measured one, and 0.7 to 1.6 for eight in ten. Such cells' Young's moduli average about a fifth under the measured ones, so the speeds are probably a tenth low.", "longitudinal_and_transverse_speeds_km_per_s": [5.18, 2.62], "at_300_k_w_per_m_k": 0.94, "at_high_temperature_w_per_m_k": 1.1}, "thermodynamics": {"method": "Our harmonic sums over the same r²SCAN+rVV10 modes of our DFT code, at constant volume.", "known_error": "They weren't checked against measurements. They leave out anharmonicity, expansion, the glass transition and the configurational entropy.", "heat_capacity_j_per_g_k": {"100 K": 0.17, "150 K": 0.248, "200 K": 0.307, "250 K": 0.35, "300 K": 0.382, "400 K": 0.421, "500 K": 0.443, "600 K": 0.457}, "vibrational_entropy_at_300_k_j_per_k_and_mole_of_atoms": 21.5, "zero_point_energy_mev_per_atom": 64.0}, "vibrations": {"method": "Our sums over the same harmonic r²SCAN+rVV10 modes and Allen–Feldman diffusivities of our DFT code, with the cells pooled. A participation ratio is 1 where all atoms share a mode's energy equally.", "known_error": "They weren't checked against measurements. In four cells of various glasses, VASP's wavenumbers agreed within about 5 cm⁻¹ (root mean square). So small a cell describes the lowest band poorly, and overstates a localised mode's participation ratio.", "columns": ["per cent of the modes", "their mean diffusivity in mm²/s", "per cent of the conductivity at 300 K", "their mean participation ratio at Γ", "per cent of the infrared intensity at Γ, by the Born charges of every cell"], "by_wavenumber_per_cm": {"0 to 100": [10.8, 0.53, 23.6, 0.26, 1.5], "100 to 200": [21.8, 0.386, 33.5, 0.33, 6.1], "200 to 300": [15.8, 0.234, 13.7, 0.36, 13.6], "300 to 400": [13.0, 0.23, 9.9, 0.28, 24.0], "400 to 500": [13.6, 0.268, 10.4, 0.28, 27.0], "500 to 600": [11.9, 0.221, 6.4, 0.24, 11.5], "600 to 700": [8.2, 0.134, 2.2, 0.12, 6.6], "700 to 800": [2.5, 0.037, 0.2, 0.04, 2.5], "800 to 900": [1.3, 0.029, 0.0, 0.04, 3.1], "900 to 1000": [0.8, 0.045, 0.0, 0.04, 3.0], "1000 to 1100": [0.3, 0.022, 0.0, 0.02, 1.1]}}, "dielectric_response": {"method": "Perturbation theory in r²SCAN+rVV10 by our DFT code, on a shifted 2×2×2 mesh, with the ions' part from the harmonic modes at Γ. One soft mode can dominate that part in a cell, so these are medians over every cell.", "known_error": "These weren't themselves checked against measurements. In 356 oxide cells both constants were a median 2% above those of a method in VASP, whose static constant erred by about 25% against measured oxides. That one was 1.6 to 1.8 times too high for five of nine films with much La or Zr, and only 0.4 to 0.6 of the four highest measured constants, those of Nb₂O₅, SrTa₂O₆, LaLuO₃ and a bismuth borate.", "electronic_dielectric_constant": 4.3, "static_dielectric_constant": 15.0, "mean_born_charges_e": {"In": 3.28, "O": -2.1, "Si": 3.31, "Sn": 3.99, "Zn": 2.16}}, "notes_on_the_results": {"remarks": ["1 of the 6 melts showed Bragg peaks at first, and ended amorphous only when cooled again, faster."]}, "run_times": ["r²SCAN+rVV10 relaxation, perturbation theory with a field and Allen–Feldman sums in our DFT code, 6 runs (97 to 102 atoms): 629 to 774 s each on 16 vCPUs (AMD EPYC)."]}